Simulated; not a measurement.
{"formula": "AcZn2AlSi", "space_group": "Imm2", "property": "Bader charges", "method": {"name": "r²SCAN, with Bader's analysis of the density", "program": "our DFT code", "known_error": "In our tests on over 100 crystals, our DFT code's and VASP's mean charges of an element differed by 0.01 e in the median, and by about 0.3 e at most, in perchlorates, where our DFT code's match a calculation with all the electrons."}, "notes": ["Sites are numbered by element in the order of the structure's list, and are given only where an element's atoms differ by 0.05 e or more.", "A Bader charge is not an oxidation state: in a salt it's usually smaller, and in an alloy it also counts how the atoms share the space.", "Our own script averages the atoms' charges, and gives any maximum of the density on a bond between two like atoms of a non-metal or metalloid to those atoms.", "Electrons between the atoms, as in an electride, count as an atom's unless the density has a maximum there.", "The values leave out spin–orbit coupling."], "values": {"mean_charges_e": {"Ac": 1.59, "Zn": -0.51, "Al": 0.95, "Si": -1.52}, "charges_of_unlike_sites_e": {"Zn1": -0.84, "Zn2": -0.19}, "mean_basin_volumes_Å3": {"Ac": 25.2, "Zn": 18.6, "Al": 13.1, "Si": 25.8}}, "structure": {"cell": {"a": 4.366, "b": 4.372, "c": 10.616}, "sites": [["Ac", "2a", 0, 0, 0], ["Zn", "2a", 0, 0, 0.376], ["Zn", "2b", 0, 0.5, 0.25], ["Al", "2b", 0, 0.5, 0.7482], ["Si", "2a", 0, 0, 0.6114]], "relaxed_in": "r²SCAN", "starting_structure": "a calculated one from the Alexandria database"}, "ground_state": {"method": "r²SCAN", "program": "our DFT code", "energy_above_hull_meV_per_atom": 4, "magnetic_order": "none"}, "run_times": {"this_property": ["Our DFT code, r²SCAN single point with Bader charges (5 atoms, 864 k-points): 62 s on 4 vCPUs (Intel Xeon)."]}}